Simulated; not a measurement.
{"formula": "Sc2RuB6", "space_group": "Pbam", "property": "Mössbauer parameters", "of": {"nucleus": "99Ru"}, "method": {"name": "r²SCAN", "program": "dft", "known_error": "In our tests its isomer shifts missed 11 measured ones by 0.06 mm/s on average, of a range of 1.9."}, "notes": ["The parameters are for atoms at rest. Velocities are for the γ ray of 89.4 keV. The coupling is eQVzz, for the excited level's tabulated quadrupole moment Q of +231 mb (Stone, IAEA, INDC(NDS)-0833, 2021).", "The isomer shift is against Ru metal, from the density at the nucleus by a straight line that is fitted to the measured shifts of 11 sites. Four of those are complex ions, which we calculated in salts of our own choice. We haven't compared this nucleus's calculated couplings with measured ones."], "values": {"sites": {"Ru": {"isomer_shift_mm_per_s": -0.16, "quadrupole_coupling_mm_per_s": -0.19, "Vzz_1e21_V_per_m2": -2.46, "asymmetry": 0.67, "Vzz_axis": "at 52° to its shortest bond (to B)"}}}, "structure": {"cell": {"a": 8.848, "b": 11.155, "c": 3.477}, "sites": [["Sc", "4g", 0.056, 0.1269, 0], ["Sc", "4g", 0.1821, 0.4144, 0], ["Ru", "4g", 0.1385, 0.6797, 0], ["B", "4h", 0.0204, 0.2872, 0.5], ["B", "4h", 0.0535, 0.565, 0.5], ["B", "4h", 0.1028, 0.9718, 0.5], ["B", "4h", 0.1299, 0.8175, 0.5], ["B", "4h", 0.2065, 0.2359, 0.5], ["B", "4h", 0.2486, 0.0787, 0.5]], "relaxed_in": "r²SCAN", "starting_structure": "a calculated one from the Open Quantum Materials Database"}, "ground_state": {"method": "r²SCAN", "program": "dft", "energy_above_hull_meV_per_atom": 0, "magnetic_order": "none"}, "notes_on_the_results": {"notes": ["By Löwdin's projections, Ru's d orbitals hold 7.08 electrons, and dxy + dx²−y² − (dxz + dyz)/2 − dz² is −0.12, with z along the axis of Vzz. These counts move charge from anions to cations, so they compare only between sites with like neighbours, and to about 0.03 electron. A positive imbalance makes Vzz more positive, but uneven p orbitals, which aren't counted, often outweigh it."]}, "run_times": {"this_property": ["r²SCAN single point with electric field gradients, 2 runs (36 atoms): 10 s (162 k-points) and 12 s (320 k-points) on 16 vCPUs (AMD EPYC).", "r²SCAN single point (36 atoms, 240 k-points): 28 s on 16 vCPUs (AMD EPYC).", "Together these used 13 vCPU-minutes."]}}